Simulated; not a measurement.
{"formula": "C2H8NNaO6P2", "space_group": "P-1", "property": "infrared spectrum", "method": {"name": "r²SCAN+rVV10, from the harmonic vibrations at Γ and the Born charges, with the response to a field in r²SCAN", "program": "dft", "known_error": "In our tests of r²SCAN on 200 measured infrared and Raman lines of 41 crystals, half of the frequencies were within 1.6% and nine in ten within 7%, soft ones worst, but no intensity was compared with a measurement."}, "notes": ["By symmetry, the optical modes are 60Ag, seen in Raman spectra alone; and 57Au, seen in infrared spectra alone.", "Only a few kinds of bond are examined in naming a mode's motion, so it may also stretch others.", "The lines are at their harmonic, transverse frequencies. Stability away from Γ wasn't calculated. Intensities are areas, averaged over directions and for a mole of the formula as it's written. A relative one has the largest as 100, and is null where symmetry forbids the line. Only the main shares of the kinetic energy are given.", "The remaining notes are on the crystal's structure and ground state.", "The gap in r²SCAN+rVV10 is typically 20 to 30% too narrow, by our tests."], "caution": "Some of these results are doubtful; see the notes after them.", "values": {"infrared_active_lines": 57, "strongest_line_cm-1": 2782, "its_intensity_km_per_mol": 4456, "total_intensity_km_per_mol": 16625, "highest_polar_longitudinal_frequency_cm-1": 3273, "lines": [{"frequency_cm-1": 75, "symmetry": "Ag", "relative_intensity": null, "raman_active": true, "kinetic_energy": "O 56%, P 28%", "motion": "shifts C₂H₈P₂O₆N groups"}, {"frequency_cm-1": 90, "symmetry": "Ag", "relative_intensity": null, "raman_active": true, "kinetic_energy": "O 58%, P 19%"}, {"frequency_cm-1": 93, "symmetry": "Au", "relative_intensity": 0, "raman_active": false, "kinetic_energy": "O 59%, P 20%", "motion": "turns C₂H₈P₂O₆N groups"}, {"frequency_cm-1": 96, "symmetry": "Ag", "relative_intensity": null, "raman_active": true, "kinetic_energy": "O 50%, P 23%"}, {"frequency_cm-1": 102, "symmetry": "Ag", "relative_intensity": null, "raman_active": true, "kinetic_energy": "O 51%, P 18%"}, {"frequency_cm-1": 135, "symmetry": "Au", "relative_intensity": 0, "raman_active": false, "kinetic_energy": "O 53%, Na 24%"}, {"frequency_cm-1": 139, "symmetry": "Au", "relative_intensity": 0, "raman_active": false, "kinetic_energy": "O 51%, C 24%", "motion": "turns C₂H₈P₂O₆N groups"}, {"frequency_cm-1": 144, "symmetry": "Ag", "relative_intensity": null, "raman_active": true, "kinetic_energy": "O 49%, Na 23%", "motion": "bends C₂H₈P₂O₆N groups"}, {"frequency_cm-1": 146, "symmetry": "Au", "relative_intensity": 0, "raman_active": false, "kinetic_energy": "O 46%, Na 35%"}, {"frequency_cm-1": 150, "symmetry": "Ag", "relative_intensity": null, "raman_active": true, "kinetic_energy": "O 35%, Na 30%, C 16%"}, {"frequency_cm-1": 164, "symmetry": "Au", "relative_intensity": 0, "raman_active": false, "kinetic_energy": "Na 44%, O 42%"}, {"frequency_cm-1": 167, "symmetry": "Ag", "relative_intensity": null, "raman_active": true, "kinetic_energy": "O 67%"}, {"frequency_cm-1": 182, "symmetry": "Ag", "relative_intensity": null, "raman_active": true, "kinetic_energy": "O 56%, Na 31%"}, {"frequency_cm-1": 185, "symmetry": "Ag", "relative_intensity": null, "raman_active": true, "kinetic_energy": "Na 48%, O 29%"}, {"frequency_cm-1": 187, "symmetry": "Au", "relative_intensity": 2, "raman_active": false, "kinetic_energy": "Na 52%, O 32%"}, {"frequency_cm-1": 193, "symmetry": "Au", "relative_intensity": 1, "raman_active": false, "kinetic_energy": "O 64%", "motion": "bends C₂H₈P₂O₆N groups"}, {"frequency_cm-1": 209, "symmetry": "Ag", "relative_intensity": null, "raman_active": true, "kinetic_energy": "Na 59%, O 34%"}, {"frequency_cm-1": 212, "symmetry": "Ag", "relative_intensity": null, "raman_active": true, "kinetic_energy": "O 57%", "motion": "bends C₂H₈P₂O₆N groups"}, {"frequency_cm-1": 223, "symmetry": "Au", "relative_intensity": 0, "raman_active": false, "kinetic_energy": "O 57%, Na 16%", "motion": "bends C₂H₈P₂O₆N groups"}, {"frequency_cm-1": 233, "symmetry": "Ag", "relative_intensity": null, "raman_active": true, "kinetic_energy": "O 77%", "motion": "bends C₂H₈P₂O₆N groups"}, {"frequency_cm-1": 238, "symmetry": "Ag", "relative_intensity": null, "raman_active": true, "kinetic_energy": "Na 40%, O 28%, H 21%"}, {"frequency_cm-1": 239, "symmetry": "Au", "relative_intensity": 1, "raman_active": false, "kinetic_energy": "O 53%, Na 23%", "motion": "bends C₂H₈P₂O₆N groups"}, {"frequency_cm-1": 241, "symmetry": "Ag", "relative_intensity": null, "raman_active": true, "kinetic_energy": "O 52%", "motion": "bends C₂H₈P₂O₆N groups"}, {"frequency_cm-1": 250, "symmetry": "Au", "relative_intensity": 2, "raman_active": false, "kinetic_energy": "O 54%, Na 33%", "motion": "bends C₂H₈P₂O₆N groups"}, {"frequency_cm-1": 254, "symmetry": "Ag", "relative_intensity": null, "raman_active": true, "kinetic_energy": "H 66%, O 21%", "motion": "bends C₂H₈P₂O₆N groups"}, {"frequency_cm-1": 258, "symmetry": "Au", "relative_intensity": 0, "raman_active": false, "kinetic_energy": "O 49%, C 18%", "motion": "bends C₂H₈P₂O₆N groups"}, {"frequency_cm-1": 268, "symmetry": "Au", "relative_intensity": 0, "raman_active": false, "kinetic_energy": "O 64%", "motion": "bends C₂H₈P₂O₆N groups"}, {"frequency_cm-1": 268, "symmetry": "Ag", "relative_intensity": null, "raman_active": true, "kinetic_energy": "O 55%", "motion": "bends C₂H₈P₂O₆N groups"}, {"frequency_cm-1": 275, "symmetry": "Au", "relative_intensity": 1, "raman_active": false, "kinetic_energy": "O 59%", "motion": "bends C₂H₈P₂O₆N groups"}, {"frequency_cm-1": 282, "symmetry": "Ag", "relative_intensity": null, "raman_active": true, "kinetic_energy": "O 67%, P 18%", "motion": "bends C₂H₈P₂O₆N groups"}, {"frequency_cm-1": 304, "symmetry": "Ag", "relative_intensity": null, "raman_active": true, "kinetic_energy": "C 36%, O 32%, H 20%", "motion": "bends C₂H₈P₂O₆N groups"}, {"frequency_cm-1": 311, "symmetry": "Au", "relative_intensity": 0, "raman_active": false, "kinetic_energy": "O 56%, H 23%", "motion": "bends C₂H₈P₂O₆N groups"}, {"frequency_cm-1": 319, "symmetry": "Au", "relative_intensity": 0, "raman_active": false, "kinetic_energy": "H 65%, O 21%", "motion": "bends C₂H₈P₂O₆N groups"}, {"frequency_cm-1": 341, "symmetry": "Ag", "relative_intensity": null, "raman_active": true, "kinetic_energy": "N 41%, O 33%, H 20%", "motion": "bends C₂H₈P₂O₆N groups"}, {"frequency_cm-1": 356, "symmetry": "Au", "relative_intensity": 3, "raman_active": false, "kinetic_energy": "O 32%, H 26%, N 24%", "motion": "bends C₂H₈P₂O₆N groups"}, {"frequency_cm-1": 361, "symmetry": "Au", "relative_intensity": 0, "raman_active": false, "kinetic_energy": "N 47%, H 24%, O 23%", "motion": "bends C₂H₈P₂O₆N groups"}, {"frequency_cm-1": 363, "symmetry": "Ag", "relative_intensity": null, "raman_active": true, "kinetic_energy": "N 29%, O 25%, H 25%", "motion": "bends C₂H₈P₂O₆N groups"}, {"frequency_cm-1": 398, "symmetry": "Au", "relative_intensity": 0, "raman_active": false, "kinetic_energy": "O 55%, H 19%, C 15%", "motion": "bends C₂H₈P₂O₆N groups"}, {"frequency_cm-1": 399, "symmetry": "Ag", "relative_intensity": null, "raman_active": true, "kinetic_energy": "O 53%, H 22%, C 16%", "motion": "bends C₂H₈P₂O₆N groups"}, {"frequency_cm-1": 425, "symmetry": "Ag", "relative_intensity": null, "raman_active": true, "kinetic_energy": "H 68%, O 21%", "motion": "bends C₂H₈P₂O₆N groups"}, {"frequency_cm-1": 426, "symmetry": "Au", "relative_intensity": 0, "raman_active": false, "kinetic_energy": "H 81%", "motion": "bends C₂H₈P₂O₆N groups"}, {"frequency_cm-1": 451, "symmetry": "Au", "relative_intensity": 2, "raman_active": false, "kinetic_energy": "O 57%", "motion": "bends C₂H₈P₂O₆N groups"}, {"frequency_cm-1": 452, "symmetry": "Ag", "relative_intensity": null, "raman_active": true, "kinetic_energy": "O 57%, P 17%, H 16%", "motion": "bends C₂H₈P₂O₆N groups"}, {"frequency_cm-1": 468, "symmetry": "Ag", "relative_intensity": null, "raman_active": true, "kinetic_energy": "O 71%, P 19%", "motion": "bends C₂H₈P₂O₆N groups"}, {"frequency_cm-1": 471, "symmetry": "Au", "relative_intensity": 7, "raman_active": false, "kinetic_energy": "O 72%, P 20%", "motion": "bends C₂H₈P₂O₆N groups"}, {"frequency_cm-1": 483, "symmetry": "Ag", "relative_intensity": null, "raman_active": true, "kinetic_energy": "O 70%", "motion": "bends C₂H₈P₂O₆N groups"}, {"frequency_cm-1": 502, "symmetry": "Au", "relative_intensity": 2, "raman_active": false, "kinetic_energy": "O 70%, P 21%", "motion": "bends C₂H₈P₂O₆N groups"}, {"frequency_cm-1": 527, "symmetry": "Ag", "relative_intensity": null, "raman_active": true, "kinetic_energy": "O 42%, P 40%", "motion": "bends C₂H₈P₂O₆N groups"}, {"frequency_cm-1": 533, "symmetry": "Au", "relative_intensity": 3, "raman_active": false, "kinetic_energy": "O 44%, P 32%", "motion": "bends C₂H₈P₂O₆N groups"}, {"frequency_cm-1": 534, "symmetry": "Au", "relative_intensity": 0, "raman_active": false, "kinetic_energy": "O 41%, C 23%, P 18%", "motion": "bends C₂H₈P₂O₆N groups"}, {"frequency_cm-1": 537, "symmetry": "Ag", "relative_intensity": null, "raman_active": true, "kinetic_energy": "O 48%, P 23%", "motion": "bends C₂H₈P₂O₆N groups"}, {"frequency_cm-1": 549, "symmetry": "Ag", "relative_intensity": null, "raman_active": true, "kinetic_energy": "O 43%, C 20%, P 20%", "motion": "bends C₂H₈P₂O₆N groups"}, {"frequency_cm-1": 554, "symmetry": "Au", "relative_intensity": 1, "raman_active": false, "kinetic_energy": "O 54%, P 29%", "motion": "bends C₂H₈P₂O₆N groups"}, {"frequency_cm-1": 639, "symmetry": "Au", "relative_intensity": 1, "raman_active": false, "kinetic_energy": "P 39%, O 28%", "motion": "stretches C–P symmetrically"}, {"frequency_cm-1": 657, "symmetry": "Ag", "relative_intensity": null, "raman_active": true, "kinetic_energy": "P 40%, O 30%", "motion": "stretches C–P symmetrically"}, {"frequency_cm-1": 774, "symmetry": "Ag", "relative_intensity": null, "raman_active": true, "kinetic_energy": "C 48%, H 36%", "motion": "stretches C–P antisymmetrically"}, {"frequency_cm-1": 775, "symmetry": "Au", "relative_intensity": 2, "raman_active": false, "kinetic_energy": "C 46%, H 39%"}, {"frequency_cm-1": 776, "symmetry": "Au", "relative_intensity": 4, "raman_active": false, "kinetic_energy": "H 89%", "motion": "bends C₂H₈P₂O₆N groups"}, {"frequency_cm-1": 811, "symmetry": "Ag", "relative_intensity": null, "raman_active": true, "kinetic_energy": "H 93%", "motion": "bends C₂H₈P₂O₆N groups"}, {"frequency_cm-1": 873, "symmetry": "Ag", "relative_intensity": null, "raman_active": true, "kinetic_energy": "O 65%, P 26%", "motion": "stretches P–O"}, {"frequency_cm-1": 883, "symmetry": "Au", "relative_intensity": 9, "raman_active": false, "kinetic_energy": "O 67%, P 24%", "motion": "stretches P–O"}, {"frequency_cm-1": 894, "symmetry": "Au", "relative_intensity": 3, "raman_active": false, "kinetic_energy": "O 50%, P 23%, H 20%", "motion": "stretches P–O"}, {"frequency_cm-1": 909, "symmetry": "Ag", "relative_intensity": null, "raman_active": true, "kinetic_energy": "O 37%, C 21%, H 19%"}, {"frequency_cm-1": 922, "symmetry": "Au", "relative_intensity": 0, "raman_active": false, "kinetic_energy": "H 41%, C 34%, N 18%"}, {"frequency_cm-1": 925, "symmetry": "Ag", "relative_intensity": null, "raman_active": true, "kinetic_energy": "H 34%, O 26%, C 16%"}, {"frequency_cm-1": 932, "symmetry": "Au", "relative_intensity": 6, "raman_active": false, "kinetic_energy": "H 73%, O 18%", "motion": "bends C₂H₈P₂O₆N groups"}, {"frequency_cm-1": 935, "symmetry": "Ag", "relative_intensity": null, "raman_active": true, "kinetic_energy": "H 82%", "motion": "bends C₂H₈P₂O₆N groups"}, {"frequency_cm-1": 1003, "symmetry": "Au", "relative_intensity": 0, "raman_active": false, "kinetic_energy": "H 59%, C 31%", "motion": "bends C₂H₈P₂O₆N groups"}, {"frequency_cm-1": 1005, "symmetry": "Ag", "relative_intensity": null, "raman_active": true, "kinetic_energy": "H 57%, C 35%", "motion": "bends C₂H₈P₂O₆N groups"}, {"frequency_cm-1": 1030, "symmetry": "Ag", "relative_intensity": null, "raman_active": true, "kinetic_energy": "O 51%, H 24%, P 18%", "motion": "stretches P–O symmetrically"}, {"frequency_cm-1": 1044, "symmetry": "Au", "relative_intensity": 0, "raman_active": false, "kinetic_energy": "H 68%, C 17%", "motion": "bends C₂H₈P₂O₆N groups"}, {"frequency_cm-1": 1051, "symmetry": "Ag", "relative_intensity": null, "raman_active": true, "kinetic_energy": "H 55%, O 17%", "motion": "bends C₂H₈P₂O₆N groups"}, {"frequency_cm-1": 1072, "symmetry": "Au", "relative_intensity": 12, "raman_active": false, "kinetic_energy": "O 62%, P 25%", "motion": "stretches P–O symmetrically"}, {"frequency_cm-1": 1081, "symmetry": "Ag", "relative_intensity": null, "raman_active": true, "kinetic_energy": "O 61%, P 22%", "motion": "stretches P–O symmetrically"}, {"frequency_cm-1": 1090, "symmetry": "Au", "relative_intensity": 9, "raman_active": false, "kinetic_energy": "O 53%, P 21%, C 18%", "motion": "stretches P–O symmetrically"}, {"frequency_cm-1": 1112, "symmetry": "Ag", "relative_intensity": null, "raman_active": true, "kinetic_energy": "C 55%, H 23%"}, {"frequency_cm-1": 1115, "symmetry": "Au", "relative_intensity": 2, "raman_active": false, "kinetic_energy": "C 47%, H 23%, O 16%"}, {"frequency_cm-1": 1160, "symmetry": "Au", "relative_intensity": 14, "raman_active": false, "kinetic_energy": "O 36%, P 30%, C 17%", "motion": "stretches P–O antisymmetrically"}, {"frequency_cm-1": 1171, "symmetry": "Ag", "relative_intensity": null, "raman_active": true, "kinetic_energy": "O 52%, P 37%", "motion": "stretches P–O antisymmetrically"}, {"frequency_cm-1": 1187, "symmetry": "Ag", "relative_intensity": null, "raman_active": true, "kinetic_energy": "C 38%, H 38%"}, {"frequency_cm-1": 1197, "symmetry": "Au", "relative_intensity": 11, "raman_active": false, "kinetic_energy": "H 30%, O 29%, P 22%"}, {"frequency_cm-1": 1215, "symmetry": "Au", "relative_intensity": 6, "raman_active": false, "kinetic_energy": "H 36%, O 31%, P 21%"}, {"frequency_cm-1": 1215, "symmetry": "Ag", "relative_intensity": null, "raman_active": true, "kinetic_energy": "H 38%, O 37%, P 22%", "motion": "stretches P–O antisymmetrically"}, {"frequency_cm-1": 1244, "symmetry": "Ag", "relative_intensity": null, "raman_active": true, "kinetic_energy": "H 52%, C 36%", "motion": "bends C₂H₈P₂O₆N groups"}, {"frequency_cm-1": 1245, "symmetry": "Au", "relative_intensity": 0, "raman_active": false, "kinetic_energy": "H 52%, C 34%", "motion": "bends C₂H₈P₂O₆N groups"}, {"frequency_cm-1": 1264, "symmetry": "Ag", "relative_intensity": null, "raman_active": true, "kinetic_energy": "H 62%, P 19%, O 18%", "motion": "bends C₂H₈P₂O₆N groups"}, {"frequency_cm-1": 1274, "symmetry": "Au", "relative_intensity": 13, "raman_active": false, "kinetic_energy": "H 69%, O 15%", "motion": "bends C₂H₈P₂O₆N groups"}, {"frequency_cm-1": 1282, "symmetry": "Au", "relative_intensity": 1, "raman_active": false, "kinetic_energy": "H 85%", "motion": "bends C₂H₈P₂O₆N groups"}, {"frequency_cm-1": 1326, "symmetry": "Ag", "relative_intensity": null, "raman_active": true, "kinetic_energy": "H 85%", "motion": "bends C₂H₈P₂O₆N groups"}, {"frequency_cm-1": 1391, "symmetry": "Ag", "relative_intensity": null, "raman_active": true, "kinetic_energy": "H 83%, C 17%", "motion": "bends C₂H₈P₂O₆N groups"}, {"frequency_cm-1": 1398, "symmetry": "Au", "relative_intensity": 0, "raman_active": false, "kinetic_energy": "H 83%, C 16%", "motion": "bends C₂H₈P₂O₆N groups"}, {"frequency_cm-1": 1464, "symmetry": "Au", "relative_intensity": 0, "raman_active": false, "kinetic_energy": "H 96%", "motion": "bends C₂H₈P₂O₆N groups"}, {"frequency_cm-1": 1480, "symmetry": "Ag", "relative_intensity": null, "raman_active": true, "kinetic_energy": "H 96%", "motion": "bends C₂H₈P₂O₆N groups"}, {"frequency_cm-1": 1482, "symmetry": "Au", "relative_intensity": 0, "raman_active": false, "kinetic_energy": "H 96%", "motion": "bends C₂H₈P₂O₆N groups"}, {"frequency_cm-1": 1503, "symmetry": "Ag", "relative_intensity": null, "raman_active": true, "kinetic_energy": "H 97%", "motion": "bends C₂H₈P₂O₆N groups"}, {"frequency_cm-1": 1578, "symmetry": "Au", "relative_intensity": 11, "raman_active": false, "kinetic_energy": "H 87%", "motion": "bends C₂H₈P₂O₆N groups"}, {"frequency_cm-1": 1579, "symmetry": "Ag", "relative_intensity": null, "raman_active": true, "kinetic_energy": "H 88%", "motion": "bends C₂H₈P₂O₆N groups"}, {"frequency_cm-1": 1642, "symmetry": "Ag", "relative_intensity": null, "raman_active": true, "kinetic_energy": "H 96%", "motion": "bends C₂H₈P₂O₆N groups"}, {"frequency_cm-1": 1648, "symmetry": "Au", "relative_intensity": 3, "raman_active": false, "kinetic_energy": "H 95%", "motion": "bends C₂H₈P₂O₆N groups"}, {"frequency_cm-1": 1657, "symmetry": "Au", "relative_intensity": 3, "raman_active": false, "kinetic_energy": "H 97%", "motion": "bends C₂H₈P₂O₆N groups"}, {"frequency_cm-1": 1660, "symmetry": "Ag", "relative_intensity": null, "raman_active": true, "kinetic_energy": "H 95%", "motion": "bends C₂H₈P₂O₆N groups"}, {"frequency_cm-1": 2699, "symmetry": "Ag", "relative_intensity": null, "raman_active": true, "kinetic_energy": "H 92%", "motion": "stretches O–H"}, {"frequency_cm-1": 2782, "symmetry": "Au", "relative_intensity": 100, "raman_active": false, "kinetic_energy": "H 93%", "motion": "stretches O–H"}, {"frequency_cm-1": 2986, "symmetry": "Ag", "relative_intensity": null, "raman_active": true, "kinetic_energy": "H 93%", "motion": "stretches O–H"}, {"frequency_cm-1": 3006, "symmetry": "Au", "relative_intensity": 46, "raman_active": false, "kinetic_energy": "H 93%", "motion": "stretches O–H"}, {"frequency_cm-1": 3036, "symmetry": "Au", "relative_intensity": 0, "raman_active": false, "kinetic_energy": "H 97%", "motion": "stretches C–H symmetrically"}, {"frequency_cm-1": 3040, "symmetry": "Ag", "relative_intensity": null, "raman_active": true, "kinetic_energy": "H 97%", "motion": "stretches C–H symmetrically"}, {"frequency_cm-1": 3046, "symmetry": "Au", "relative_intensity": 36, "raman_active": false, "kinetic_energy": "H 93%", "motion": "stretches N–H"}, {"frequency_cm-1": 3050, "symmetry": "Ag", "relative_intensity": null, "raman_active": true, "kinetic_energy": "H 94%", "motion": "stretches N–H"}, {"frequency_cm-1": 3108, "symmetry": "Au", "relative_intensity": 0, "raman_active": false, "kinetic_energy": "H 91%", "motion": "stretches C–H antisymmetrically"}, {"frequency_cm-1": 3109, "symmetry": "Ag", "relative_intensity": null, "raman_active": true, "kinetic_energy": "H 91%", "motion": "stretches C–H antisymmetrically"}, {"frequency_cm-1": 3135, "symmetry": "Ag", "relative_intensity": null, "raman_active": true, "kinetic_energy": "H 94%", "motion": "stretches N–H"}, {"frequency_cm-1": 3135, "symmetry": "Au", "relative_intensity": 26, "raman_active": false, "kinetic_energy": "H 94%", "motion": "stretches N–H"}, {"frequency_cm-1": 3146, "symmetry": "Ag", "relative_intensity": null, "raman_active": true, "kinetic_energy": "H 91%", "motion": "stretches C–H antisymmetrically"}, {"frequency_cm-1": 3149, "symmetry": "Au", "relative_intensity": 0, "raman_active": false, "kinetic_energy": "H 91%", "motion": "stretches C–H antisymmetrically"}, {"frequency_cm-1": 3241, "symmetry": "Ag", "relative_intensity": null, "raman_active": true, "kinetic_energy": "H 93%", "motion": "stretches N–H"}, {"frequency_cm-1": 3256, "symmetry": "Au", "relative_intensity": 18, "raman_active": false, "kinetic_energy": "H 93%", "motion": "stretches N–H"}]}, "structure": {"cell": {"a": 5.502, "b": 7.965, "c": 8.99, "alpha": 98.56, "beta": 101.96, "gamma": 101.45}, "sites": [["Na", "2i", 0.0506, 0.3711, 0.3499], ["C", "2i", 0.2536, 0.1966, 0.7687], ["C", "2i", 0.3002, 0.2928, 0.9362], ["P", "2i", 0.3483, 0.9878, 0.7675], ["P", "2i", 0.4044, 0.3437, 0.6532], ["O", "2i", 0.1703, 0.8855, 0.8591], ["O", "2i", 0.2413, 0.4721, 0.6332], ["O", "2i", 0.2728, 0.8823, 0.6045], ["O", "2i", 0.3138, 0.5941, 0.2754], ["O", "2i", 0.3485, 0.2223, 0.4852], ["O", "2i", 0.3742, 0.9749, 0.1481], ["N", "2i", 0.028, 0.844, 0.3009], ["H", "2i", 0.0824, 0.8962, 0.4183], ["H", "2i", 0.0983, 0.7314, 0.289], ["H", "2i", 0.1316, 0.9254, 0.2441], ["H", "2i", 0.23, 0.4118, 0.9389], ["H", "2i", 0.2014, 0.2111, 1.0031], ["H", "2i", 0.2473, 0.9162, 0.9757], ["H", "2i", 0.4998, 0.188, 0.4549], ["H", "2i", 0.5033, 0.328, 0.9927]], "relaxed_in": "r²SCAN+rVV10", "starting_structure": "a measured one from the Crystallography Open Database"}, "ground_state": {"method": "r²SCAN+rVV10", "program": "dft", "energy_above_hull_meV_per_atom": 82, "magnetic_order": "none"}, "notes_on_the_results": {"notes": ["The Born charges, as means over directions and each element's atoms, are 1.13 for Na, −0.17 for C, 2.83 for P, −1.52 for O, −0.80 for N and 0.44 for H. A line's dipole needn't follow from the mean Born charges, since their principal values run from −0.67 to 0.26 for C, from −2.51 to −0.90 for O and from −0.14 to 1.97 for H.", "A proton lies in a short hydrogen bond, which harmonic vibrations describe poorly."]}, "run_times": {"this_property": ["r²SCAN+rVV10 finite-difference Γ-point phonons with their ground state (40 atoms, 24 k-points): 11 min on 16 vCPUs (Intel Xeon).", "r²SCAN DFPT permittivity and Born charges with their ground state (40 atoms, 24 k-points, further k-points of its own for the field's response): 17 s on 16 vCPUs (Intel Xeon).", "Together these used 3.1 vCPU-hours."]}}